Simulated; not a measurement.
{"formula": "MgMnPdPt", "space_group": "I-4m2", "property": "altermagnetism and spin splitting", "method": {"name": "r²SCAN", "program": "dft", "known_error": "Its classing of a given order agreed with a second analysis for all 137 antiferromagnets in our tests, so it is as sure as the calculated order and structure."}, "notes": ["The values leave out spin–orbit coupling.", "The remaining notes are on the crystal's structure and ground state.", "r²SCAN can give a metal moments that are too large, or that the real one lacks, and can choose the wrong order."], "caution": "The crystal's structure or ground state is in some doubt; see the notes after the results.", "values": {"is_altermagnet": false, "largest_spin_moment_within_a_sphere_μB": 4.14}, "structure": {"cell": {"a": 4.19, "c": 6.917}, "sites": [["Mg", "2a", 0, 0, 0], ["Mn", "2b", 0, 0, 0.5], ["Pd", "2c", 0, 0.5, 0.25], ["Pt", "2d", 0, 0.5, 0.75]], "relaxed_in": "r²SCAN", "starting_structure": "a calculated one from the Open Quantum Materials Database"}, "ground_state": {"method": "r²SCAN", "program": "dft", "energy_above_hull_meV_per_atom": 24, "magnetic_order": "antiferromagnetic"}, "notes_on_the_results": {"notes": ["In the calculated order, spins are parallel out to 4.19 Å, and opposed in all of the Mn–Mn pairs at 4.55 Å and in none at 5.93 Å. The real crystal's pattern can be another.", "It isn't an altermagnet, since a translation takes one spin's atoms to the other's, which makes the two spins' bands the same at every k-point. None of the orders that were searched is one.", "The remaining notes are on the crystal's structure and ground state.", "The crystal's relaxation began in space group F-43m with 4 atoms in the primitive cell, and didn't keep that symmetry.", "Against the structure on which the magnetic orders were first compared, the lowest one's relaxation strains the crystal by up to 10.2%."]}}